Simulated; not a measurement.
{"formula": "NaI", "space_group": "Fm-3m", "property": "the optical frequencies, with the atoms that move in each", "method": {"name": "lattice dynamics at Γ, starting from the crystal as relaxed in vdW-DF2", "program": "VASP 6.6.1", "run_in": "vdW-DF2", "as_run": ["VASP calculated the vibrations at Γ from displacements in vdW-DF2, for the relaxed crystal."], "in_general": "The harmonic frequencies at the zone centre of the primitive cell are calculated in the ground state's own method and magnetic order, for a metal or an insulator. They leave out the longitudinal shift, anharmonicity and the rest of the zone, so they can't show that a crystal is stable. Against 15 or more crystals' measurements, r²SCAN's and HSE06's highest frequency was typically 2 or 3% off, more if soft. Our DFT code gives the force constants, or VASP the forces on displaced atoms, from which our own scripts take them. The scripts impose the crystal's symmetry and the acoustic sum rule, and find the modes."}, "notes": ["VASP calculated the vibrations at Γ from displacements in vdW-DF2, for the relaxed crystal."], "structure": {"cell": {"a": 6.571}, "sites": [["Na", "4a", 0, 0, 0], ["I", "4b", 0.5, 0.5, 0.5]], "relaxed_in": "vdW-DF2", "starting_structure": "a measured one from the Crystallography Open Database"}, "values": {"lowest_optical_vibration_at_Γ_in_cm⁻¹": 104, "highest_vibration_at_Γ_without_the_longitudinal_shift_in_cm⁻¹": 104}, "notes_on_the_results": {"notes": ["Optical vibrations at Γ in cm⁻¹: 104 (×3). Its kinetic energy is 85% Na and 15% I. In a polar crystal these are the transverse frequencies.", "Each element's frequency in cm⁻¹, if one of its atoms moved in every primitive cell, all in step, with the other atoms held, as a root mean square over sites and directions: Na 95 and I 41. The root mean square of all the frequencies at Γ, with the three acoustic ones as zero, is 73 cm⁻¹."]}, "run_times": {"this_calculation": ["VASP, vdW-DF2 forces in one displaced cell for Γ phonons, 2 runs (2 atoms, 5×5×5 k-mesh): 18 to 19 s each on 16 vCPUs (AMD EPYC)."]}}